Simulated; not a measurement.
{"formula": "Si2ON2", "space_group": "Cmc2_1", "property": "second-order optical susceptibility", "method": {"name": "r²SCAN perturbation theory to third order, for the electrons at low frequency with the ions held", "program": "The DFT code for the response and 0.2.0 for the crystal's structure, with our own scripts for the figures over directions", "known_error": "In our tests on 17 crystals with gaps over 1.5 eV in r²SCAN, a main entry was typically 15% from the one measured with infrared light and at worst 3 times it, in NaNO₂, and small entries were far rougher."}, "notes": ["The response has local fields but no excitons, and keeps r²SCAN's own gap, which is about 5.6 eV on its k-mesh, though a mesh can miss the band edges.", "d is half of χ⁽²⁾, in Voigt's notation with x, y and z along a, b and c. Symmetry, and Kleinman's at low frequency, gives the entries that aren't listed, and all change sign in the inverted crystal.", "A powder's d is Kurtz and Perry's root mean square over orientations, which ignores phase matching. The largest d is a size, without its sign.", "Miller's ratio is the powder's d over the cube of the mean linear susceptibility.", "The remaining notes are on the crystal's structure and ground state.", "The gap in r²SCAN is typically 20 to 30% too narrow, by our tests."], "structure": {"cell": {"a": 8.885, "b": 5.502, "c": 4.856}, "sites": [["Si", "8b", 0.1768, 0.1506, 0], ["O", "4a", 0, 0.2108, 0.0513], ["N", "8b", 0.2183, 0.1241, 0.6552]], "relaxed_in": "r²SCAN", "starting_structure": "a measured one from the Crystallography Open Database"}, "values": {"powder_d_pm_per_V": 0.75, "largest_d_with_pump_and_harmonic_polarised_alike_pm_per_V": 1.05, "light_polarised_for_that_d": "at θ = 58° from z and φ = 90° from x", "d_pm_per_V": {"d32": 1.0, "d33": -0.65, "d31": 0.52}, "refractive_indices_for_light_polarised": {"along a": 1.733, "along b": 1.803, "along c": 1.838}, "miller_ratio_pm_per_V": 0.069}, "measured": ["Measured: refractive index 1.74 (sinoite, at 589 nm, least principal value).", "Measured: refractive index 1.74 (at 589 nm, least principal value).", "Measured: refractive index 1.85 (sinoite, at 589 nm, greatest principal value).", "Measured: refractive index 1.855 (sinoite, at 589 nm, middle principal value)."], "ground_state": {"method": "r²SCAN", "program": "dft", "energy_above_hull_meV_per_atom": 0, "magnetic_order": "none"}, "notes_on_the_results": {"notes": ["The structure was relaxed with older ones."]}, "run_times": {"this_property": ["r²SCAN DFPT Raman tensors and χ⁽²⁾ with their ground state (10 atoms, 36 k-points, further k-points of its own for the field's response): 50 s on 16 vCPUs (Intel Xeon)."]}}